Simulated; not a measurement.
{"formula": "TaCrIr2", "space_group": "I4/mmm", "property": "magnetocrystalline anisotropy and orbital moments", "method": {"name": "r²SCAN with spin–orbit coupling, in the projected form, by second variation, summed by tetrahedra", "program": "dft", "known_error": "On 20 ferromagnetic metals in our tests, given their measured structures and orders, it had the measured easy direction for 16 and the anisotropy constant within a factor of two for 10, but another order can reverse its sign. r²SCAN has no unique form for spins that can tilt. On 60 random magnets with small cells, in the DFT code but with smearing, older PAW data and coarser k-meshes, the spin–orbit part in its multicollinear form, which we trust less, differed from the projected form's by a median of 21%, and had the other sign for 6. In the projected form, second variation came within 10% of self-consistent runs for 56 of the 58 of those that had both."}, "notes": ["In the calculated order, spins are opposed in half of the Cr–Cr pairs at 4.02 Å and in half at 4.66 Å. The real crystal's pattern can be another.", "With so heavy an element, second variation can be a third off a self-consistent result.", "The anisotropy is for 0 K, and includes the dipolar energy. We haven't tested the orbital moments against measurements.", "The remaining notes are on the crystal's structure and ground state.", "r²SCAN puts the magnetic metals Cr, Fe and Co too low in energy beside many of their compounds, so one that has been made can seem unstable, most of all where that element is among its competing phases.", "r²SCAN can give a metal moments that are too large, or that the real one lacks, and can choose the wrong order."], "structure": {"cell": {"a": 4.022, "c": 7.385}, "sites": [["Ta", "2a", 0, 0, 0], ["Cr", "2b", 0, 0, 0.5], ["Ir", "4d", 0, 0.5, 0.25]], "relaxed_in": "r²SCAN", "starting_structure": "a calculated one from the Alexandria database"}, "values": {"anisotropy_constant_MJ_per_m3": 4.95, "anisotropy_energy_meV_per_magnetic_atom": 1.8, "easy_axis": "[0 1 0.26]", "hard_axis": "[0 −0.87 1]", "direction_is_clear_of_the_k_point_error": true, "orbital_moments_μB": {"spins along [0 1 0.26]": {"Cr": 0.042, "Ir": -0.013}, "spins along a": {"Cr": 0.044, "Ir": -0.011}}}, "ground_state": {"method": "r²SCAN", "program": "dft", "energy_above_hull_meV_per_atom": 40, "magnetic_order": "antiferromagnetic"}, "notes_on_the_results": {"notes": ["Spin–orbit coupling is added to the collinear state by second variation. In r²SCAN the spin moments within atomic spheres are Cr ±2.92 μB.", "The easiest direction is [0 1 0.26]. Spins along a cost 1.84 meV per magnetic atom more, and along [0 −0.87 1], the hardest, 2.16. The barrier between the first two is K = 4.95 MJ/m³, to within about 0.14 from the k-points and how they are summed. The order has less symmetry than the crystal, and this is for the domain whose spins are reversed by the shortest step along b and kept by that along a.", "In meV per magnetic atom, the energy along a less that along [0 1 0.26] is made of +1.83 from spin–orbit coupling in second variation with smearing, +0.04 from removing the smearing and −0.02 from the dipolar fields between the atoms (without a sample's shape). Half the change in each element's spin–orbit energy is Ta +0.07, Cr −0.04, Ir +1.49. That splits what two elements cause together equally between them, and would add up to the first part if second order were exact.", "Orbital moments are means over a site's atoms, projected on orthogonalised (Löwdin) atomic orbitals, in second variation, and positive where parallel to the atom's spin.", "The dipolar part is summed over the spin density of the run without spin–orbit coupling. It leaves out each atom's field on itself, taking an atom to be all the points that lie nearest to it.", "In its projected form, r²SCAN sees the spin density only along the direction that is being tested, so a tilt of the spins away from that direction has no exchange field.", "The finest k-mesh has 2,592 points. The directions' energies are summed on it by tetrahedra, which have no smearing but converge more slowly with the k-mesh. The density, the spin and orbital moments and the elements' shares have a Gaussian smearing of 0.1 eV. The PAW data and the cutoff, of 627 eV, are the defaults of the DFT code."]}, "run_times": {"this_property": ["r²SCAN single point (8 atoms, 324 k-points, spin-polarised): 2.2 min on 4 vCPUs (Intel Xeon).", "NumPy and SciPy, dipolar sum over the spin density: 9 s on 4 vCPUs (Intel Xeon).", "r²SCAN single point with force-theorem magnetic anisotropy, continued from the converged state (8 atoms, 324 k-points, 2,592-point k-mesh for the non-self-consistent bands, spin-polarised): 27 min on 4 vCPUs (Intel Xeon).", "Together these used 2.0 vCPU-hours."]}}